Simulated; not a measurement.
{"formula": "Sc3Se", "space_group": "Cmcm", "property": "surface energy and work function", "of": {"face": "(0 0 1)", "terminations": ["ScSe, with Sc at 1.76 Å beneath it as cut", "Sc, with Sc at 0.75 Å beneath it as cut"]}, "method": {"name": "r²SCAN on a slab", "program": "dft", "known_error": "In our r²SCAN tests on four faces of Fe and Ni, work functions were 0.25 to 1.0 eV too low, and Fe's mean surface energy matched measurement; other magnets' are untested."}, "notes": ["The slab was started in the crystal's magnetic order, and no other was tried at the face.", "The surface stress is rough: in our test on one face of a metal, it went from 0.8 to 1.9 N/m with the mesh and the thickness.", "The cut breaks 25.1 Sc–Sc (3.20 to 3.52 Å) and 15.0 Sc–Se (2.75 to 2.86 Å) bonds per nm², for the two new faces together.", "The slab's two sides differ, so its energy and stress are their means, and any pair of numbers is in the order of the terminations.", "The slab is bare and stoichiometric. A learned potential (PET-OMat) chose its cut and starting positions, from which r²SCAN relaxed it, with its middle held. A reconstruction may have been missed, and no other thickness was tried.", "The remaining notes are on the crystal's structure and ground state.", "r²SCAN can give a metal moments that are too large, or that the real one lacks, and can choose the wrong order."], "caution": "The crystal's structure or ground state is in some doubt; see the notes after the results.", "values": {"mean_surface_energy_J_per_m2": 1.17, "work_function_eV": [2.92, 3.25], "mean_tensile_surface_stress_averaged_over_directions_N_per_m": 0.9, "outer_atoms_move_out_from_slab_middle_A": [{"Sc": -0.19, "Se": -0.01}, {"Sc": -0.02}]}, "structure": {"cell": {"a": 3.63, "b": 10.995, "c": 8.538}, "sites": [["Sc", "4c", 0, 0.0649, 0.25], ["Sc", "8f", 0, 0.362, 0.0441], ["Se", "4c", 0, 0.7623, 0.25]], "relaxed_in": "r²SCAN", "starting_structure": "a calculated one from the Alexandria database", "slab": {"atoms": 16, "thickness_A": 17.1, "surface_cell": {"a": 3.63, "b": 5.79, "gamma": 71.7}}}, "ground_state": {"method": "r²SCAN", "program": "dft", "energy_above_hull_meV_per_atom": 25, "magnetic_order": "antiferromagnetic", "kind_of_order_is_decided_in_this_method": false}, "notes_on_the_results": {"notes": ["Another cut of this face gives 1.17 J/m².", "The remaining notes are on the crystal's structure and ground state.", "The magnetic order is undecided, since the lowest states are too close to rank with confidence."]}, "run_times": {"this_property": ["The learned potential PET-OMat, first guess at the structure, which DFT may not use (8 atoms): 9 s on 4 vCPUs (AMD EPYC).", "The learned potential PET-OMat, screening and relaxations of candidate slabs, 3 runs (at most 96 atoms): from 36 s (1 face) to 2.5 min (13 faces) on 16 vCPUs (AMD EPYC), summing to 3.8 min.", "r²SCAN relaxation in a fixed cell, 4 runs (spin-polarised, cell with vacuum): from 65 s (16 atoms, 50 k-points, 5 steps) to 9.3 min (32 atoms, 40 k-points, 12 steps) on 16 vCPUs (AMD EPYC), summing to 19 min.", "r²SCAN single point, 8 runs (spin-polarised): from 47 s (16 atoms, 600 k-points) to 5.7 min (48 atoms, 35 k-points, cell with vacuum) on 16 vCPUs (AMD EPYC), summing to 20 min.", "Together these used 11 vCPU-hours.", "These runs were for 4 cuts of its faces together."]}}